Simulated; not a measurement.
{"formula": "TlInGa2I4", "space_group": "P2/m", "property": "band gap", "method": {"name": "HSE06, without phonons or spin–orbit coupling, but for the values that name the coupling", "program": "dft", "known_error": "In our tests on ten halides of Tl or Pb, HSE06 without spin–orbit coupling missed the measured gap by 0.3 eV on average, either way."}, "notes": ["The change that spin–orbit coupling makes to the gap is from HSE06 made self-consistent with it.", "In our tests on five halides of Tl or Pb, HSE06's gap with the coupling was 0.4 to 1.0 eV narrower than the measured one.", "Coordinates of k are in the reciprocal axes of the conventional cell."], "values": {"band_gap_eV": 1.65, "gap_type": "direct", "valence_top_at": "Γ", "conduction_bottom_at": "Γ", "least_direct_gap_eV": 1.65, "band_gap_with_spin_orbit_eV": 1.48, "gap_type_with_spin_orbit": "indirect", "least_direct_gap_with_spin_orbit_eV": 1.52}, "structure": {"cell": {"a": 8.159, "b": 4.712, "c": 8.308, "beta": 109.12}, "sites": [["Tl", "1a", 0, 0, 0], ["In", "1e", 0.5, 0.5, 0], ["Ga", "1f", 0, 0.5, 0.5], ["Ga", "1g", 0.5, 0, 0.5], ["I", "2m", 0.2454, 0, 0.7319], ["I", "2n", 0.2579, 0.5, 0.2694]], "relaxed_in": "r²SCAN+rVV10", "starting_structure": "a calculated one from the Alexandria database"}, "ground_state": {"method": "r²SCAN+rVV10", "program": "dft", "energy_above_hull_meV_per_atom": 111, "band_gap_eV": 1.33, "band_gap_with_spin_orbit_eV": 1.16, "magnetic_order": "none"}, "notes_on_the_results": {"notes": ["The conduction bands are as low at the zone-boundary point k = (0.5, 0.5, −0.5), to within 0.01 eV."]}, "run_times": {"this_property": ["HSE06 single point with band energies (8 atoms, 54 k-points, bands at 2 k-points): 19 s on 16 vCPUs (Intel Xeon).", "HSE06 single point (8 atoms, 12 k-points): 7 s on 16 vCPUs (Intel Xeon).", "HSE06+SOC single point (8 atoms, 12 k-points): 58 s on 16 vCPUs (Intel Xeon).", "Together these used 22 vCPU-minutes."]}}